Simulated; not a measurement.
{"formula": "Be(H2PO2)2", "space_group": "P4_12_12", "property": "infrared spectrum", "method": {"name": "r²SCAN+rVV10, from the harmonic vibrations at Γ and the Born charges, with the response to a field in r²SCAN", "program": "dft", "known_error": "In our tests of r²SCAN on 200 measured infrared and Raman lines of 41 crystals, half of the frequencies were within 1.6% and nine in ten within 7%, soft ones worst, but no intensity was compared with a measurement."}, "notes": ["By symmetry, the optical modes are 16A1 + 17B1 + 16B2, seen in Raman spectra alone; 16A2, seen in infrared spectra alone; and 32E, seen in both Raman and infrared spectra.", "Only a few kinds of bond are examined in naming a mode's motion, so it may also stretch others.", "The lines are at their harmonic, transverse frequencies. Stability away from Γ wasn't calculated. Intensities are areas, averaged over directions and for a mole of the formula as it's written. A relative one has the largest as 100, and is null where symmetry forbids the line. Brackets give the direction of the field that is absorbed. Only the main shares of the kinetic energy are given.", "The remaining notes are on the crystal's structure and ground state.", "The gap in r²SCAN+rVV10 is typically 20 to 30% too narrow, by our tests."], "caution": "Some of these results are doubtful; see the notes after them.", "values": {"infrared_active_lines": 48, "strongest_line_cm-1": 1161, "its_intensity_km_per_mol": 805, "total_intensity_km_per_mol": 5217, "highest_polar_longitudinal_frequency_cm-1": 2483, "lines": [{"frequency_cm-1": 34, "symmetry": "B1", "relative_intensity": null, "raman_active": true, "kinetic_energy": "O 56%, P 36%"}, {"frequency_cm-1": 43, "symmetry": "B2", "relative_intensity": null, "raman_active": true, "kinetic_energy": "O 55%, P 36%"}, {"frequency_cm-1": 50, "symmetry": "A2 (∥ c)", "relative_intensity": 0, "raman_active": false, "kinetic_energy": "O 48%, P 42%"}, {"frequency_cm-1": 51, "symmetry": "A1", "relative_intensity": null, "raman_active": true, "kinetic_energy": "O 47%, P 45%"}, {"frequency_cm-1": 54, "symmetry": "E (⊥ c)", "relative_intensity": 0, "raman_active": true, "kinetic_energy": "O 50%, P 41%"}, {"frequency_cm-1": 64, "symmetry": "E (⊥ c)", "relative_intensity": 0, "raman_active": true, "kinetic_energy": "O 65%, P 28%"}, {"frequency_cm-1": 72, "symmetry": "B1", "relative_intensity": null, "raman_active": true, "kinetic_energy": "O 56%, P 37%"}, {"frequency_cm-1": 80, "symmetry": "A2 (∥ c)", "relative_intensity": 0, "raman_active": false, "kinetic_energy": "O 75%, P 21%"}, {"frequency_cm-1": 100, "symmetry": "E (⊥ c)", "relative_intensity": 0, "raman_active": true, "kinetic_energy": "O 61%, P 33%"}, {"frequency_cm-1": 102, "symmetry": "B1", "relative_intensity": null, "raman_active": true, "kinetic_energy": "O 73%, P 18%"}, {"frequency_cm-1": 114, "symmetry": "A1", "relative_intensity": null, "raman_active": true, "kinetic_energy": "O 66%, P 30%"}, {"frequency_cm-1": 120, "symmetry": "E (⊥ c)", "relative_intensity": 0, "raman_active": true, "kinetic_energy": "O 61%, P 31%"}, {"frequency_cm-1": 129, "symmetry": "E (⊥ c)", "relative_intensity": 0, "raman_active": true, "kinetic_energy": "O 70%, P 24%"}, {"frequency_cm-1": 131, "symmetry": "A2 (∥ c)", "relative_intensity": 0, "raman_active": false, "kinetic_energy": "O 84%"}, {"frequency_cm-1": 133, "symmetry": "B2", "relative_intensity": null, "raman_active": true, "kinetic_energy": "P 48%, O 42%"}, {"frequency_cm-1": 134, "symmetry": "B1", "relative_intensity": null, "raman_active": true, "kinetic_energy": "O 54%, P 38%"}, {"frequency_cm-1": 165, "symmetry": "A1", "relative_intensity": null, "raman_active": true, "kinetic_energy": "P 65%, H 17%, O 15%"}, {"frequency_cm-1": 166, "symmetry": "E (⊥ c)", "relative_intensity": 0, "raman_active": true, "kinetic_energy": "P 63%, H 18%, O 17%"}, {"frequency_cm-1": 166, "symmetry": "B2", "relative_intensity": null, "raman_active": true, "kinetic_energy": "P 59%, O 27%"}, {"frequency_cm-1": 168, "symmetry": "A2 (∥ c)", "relative_intensity": 2, "raman_active": false, "kinetic_energy": "P 45%, O 29%, H 26%"}, {"frequency_cm-1": 186, "symmetry": "E (⊥ c)", "relative_intensity": 0, "raman_active": true, "kinetic_energy": "O 39%, P 38%, H 22%"}, {"frequency_cm-1": 209, "symmetry": "B1", "relative_intensity": null, "raman_active": true, "kinetic_energy": "O 41%, P 34%, H 23%"}, {"frequency_cm-1": 221, "symmetry": "B2", "relative_intensity": null, "raman_active": true, "kinetic_energy": "O 67%, P 23%"}, {"frequency_cm-1": 240, "symmetry": "E (⊥ c)", "relative_intensity": 3, "raman_active": true, "kinetic_energy": "O 72%, P 19%"}, {"frequency_cm-1": 243, "symmetry": "A1", "relative_intensity": null, "raman_active": true, "kinetic_energy": "O 81%"}, {"frequency_cm-1": 270, "symmetry": "B2", "relative_intensity": null, "raman_active": true, "kinetic_energy": "O 82%"}, {"frequency_cm-1": 272, "symmetry": "E (⊥ c)", "relative_intensity": 2, "raman_active": true, "kinetic_energy": "O 73%, P 16%"}, {"frequency_cm-1": 276, "symmetry": "A1", "relative_intensity": null, "raman_active": true, "kinetic_energy": "O 64%, P 22%"}, {"frequency_cm-1": 326, "symmetry": "B1", "relative_intensity": null, "raman_active": true, "kinetic_energy": "O 72%"}, {"frequency_cm-1": 333, "symmetry": "E (⊥ c)", "relative_intensity": 3, "raman_active": true, "kinetic_energy": "O 73%"}, {"frequency_cm-1": 340, "symmetry": "A2 (∥ c)", "relative_intensity": 0, "raman_active": false, "kinetic_energy": "O 73%"}, {"frequency_cm-1": 372, "symmetry": "A1", "relative_intensity": null, "raman_active": true, "kinetic_energy": "O 81%"}, {"frequency_cm-1": 374, "symmetry": "E (⊥ c)", "relative_intensity": 0, "raman_active": true, "kinetic_energy": "O 82%"}, {"frequency_cm-1": 374, "symmetry": "B2", "relative_intensity": null, "raman_active": true, "kinetic_energy": "O 83%"}, {"frequency_cm-1": 466, "symmetry": "A2 (∥ c)", "relative_intensity": 22, "raman_active": false, "kinetic_energy": "O 63%, P 26%"}, {"frequency_cm-1": 482, "symmetry": "B1", "relative_intensity": null, "raman_active": true, "kinetic_energy": "O 64%, P 26%"}, {"frequency_cm-1": 485, "symmetry": "E (⊥ c)", "relative_intensity": 2, "raman_active": true, "kinetic_energy": "O 63%, P 26%"}, {"frequency_cm-1": 512, "symmetry": "A1", "relative_intensity": null, "raman_active": true, "kinetic_energy": "O 70%, P 25%"}, {"frequency_cm-1": 518, "symmetry": "E (⊥ c)", "relative_intensity": 12, "raman_active": true, "kinetic_energy": "O 69%, P 26%"}, {"frequency_cm-1": 524, "symmetry": "B2", "relative_intensity": null, "raman_active": true, "kinetic_energy": "O 69%, P 26%"}, {"frequency_cm-1": 692, "symmetry": "B2", "relative_intensity": null, "raman_active": true, "kinetic_energy": "Be 81%"}, {"frequency_cm-1": 692, "symmetry": "E (⊥ c)", "relative_intensity": 69, "raman_active": true, "kinetic_energy": "Be 80%"}, {"frequency_cm-1": 692, "symmetry": "A1", "relative_intensity": null, "raman_active": true, "kinetic_energy": "Be 81%"}, {"frequency_cm-1": 709, "symmetry": "A2 (∥ c)", "relative_intensity": 32, "raman_active": false, "kinetic_energy": "Be 83%"}, {"frequency_cm-1": 731, "symmetry": "E (⊥ c)", "relative_intensity": 64, "raman_active": true, "kinetic_energy": "Be 78%"}, {"frequency_cm-1": 733, "symmetry": "B1", "relative_intensity": null, "raman_active": true, "kinetic_energy": "Be 78%"}, {"frequency_cm-1": 736, "symmetry": "B1", "relative_intensity": null, "raman_active": true, "kinetic_energy": "Be 68%, H 16%"}, {"frequency_cm-1": 736, "symmetry": "A2 (∥ c)", "relative_intensity": 1, "raman_active": false, "kinetic_energy": "Be 77%"}, {"frequency_cm-1": 738, "symmetry": "E (⊥ c)", "relative_intensity": 20, "raman_active": true, "kinetic_energy": "Be 69%, H 15%"}, {"frequency_cm-1": 818, "symmetry": "A1", "relative_intensity": null, "raman_active": true, "kinetic_energy": "H 67%, P 18%"}, {"frequency_cm-1": 820, "symmetry": "A2 (∥ c)", "relative_intensity": 28, "raman_active": false, "kinetic_energy": "H 62%, P 19%, O 16%"}, {"frequency_cm-1": 823, "symmetry": "E (⊥ c)", "relative_intensity": 35, "raman_active": true, "kinetic_energy": "H 65%, P 18%"}, {"frequency_cm-1": 832, "symmetry": "B2", "relative_intensity": null, "raman_active": true, "kinetic_energy": "H 65%, P 20%, O 15%"}, {"frequency_cm-1": 836, "symmetry": "B1", "relative_intensity": null, "raman_active": true, "kinetic_energy": "H 51%, O 20%, P 16%"}, {"frequency_cm-1": 842, "symmetry": "E (⊥ c)", "relative_intensity": 0, "raman_active": true, "kinetic_energy": "H 51%, O 21%, P 17%"}, {"frequency_cm-1": 935, "symmetry": "B1", "relative_intensity": null, "raman_active": true, "kinetic_energy": "H 94%"}, {"frequency_cm-1": 936, "symmetry": "E (⊥ c)", "relative_intensity": 0, "raman_active": true, "kinetic_energy": "H 94%"}, {"frequency_cm-1": 937, "symmetry": "A1", "relative_intensity": null, "raman_active": true, "kinetic_energy": "H 94%"}, {"frequency_cm-1": 946, "symmetry": "A2 (∥ c)", "relative_intensity": 0, "raman_active": false, "kinetic_energy": "H 95%"}, {"frequency_cm-1": 946, "symmetry": "E (⊥ c)", "relative_intensity": 0, "raman_active": true, "kinetic_energy": "H 94%"}, {"frequency_cm-1": 946, "symmetry": "B2", "relative_intensity": null, "raman_active": true, "kinetic_energy": "H 94%"}, {"frequency_cm-1": 1078, "symmetry": "E (⊥ c)", "relative_intensity": 37, "raman_active": true, "kinetic_energy": "H 73%"}, {"frequency_cm-1": 1079, "symmetry": "B1", "relative_intensity": null, "raman_active": true, "kinetic_energy": "H 65%, O 16%, P 15%"}, {"frequency_cm-1": 1080, "symmetry": "A2 (∥ c)", "relative_intensity": 2, "raman_active": false, "kinetic_energy": "H 71%"}, {"frequency_cm-1": 1081, "symmetry": "B2", "relative_intensity": null, "raman_active": true, "kinetic_energy": "H 83%"}, {"frequency_cm-1": 1085, "symmetry": "E (⊥ c)", "relative_intensity": 0, "raman_active": true, "kinetic_energy": "H 79%"}, {"frequency_cm-1": 1088, "symmetry": "A1", "relative_intensity": null, "raman_active": true, "kinetic_energy": "H 80%"}, {"frequency_cm-1": 1102, "symmetry": "A2 (∥ c)", "relative_intensity": 62, "raman_active": false, "kinetic_energy": "O 67%, P 15%, H 15%"}, {"frequency_cm-1": 1119, "symmetry": "A1", "relative_intensity": null, "raman_active": true, "kinetic_energy": "O 77%"}, {"frequency_cm-1": 1120, "symmetry": "E (⊥ c)", "relative_intensity": 14, "raman_active": true, "kinetic_energy": "O 65%, H 23%"}, {"frequency_cm-1": 1122, "symmetry": "B1", "relative_intensity": null, "raman_active": true, "kinetic_energy": "O 57%, H 27%"}, {"frequency_cm-1": 1124, "symmetry": "B2", "relative_intensity": null, "raman_active": true, "kinetic_energy": "H 54%, O 43%"}, {"frequency_cm-1": 1126, "symmetry": "E (⊥ c)", "relative_intensity": 32, "raman_active": true, "kinetic_energy": "H 48%, O 43%"}, {"frequency_cm-1": 1130, "symmetry": "A2 (∥ c)", "relative_intensity": 3, "raman_active": false, "kinetic_energy": "H 84%"}, {"frequency_cm-1": 1137, "symmetry": "E (⊥ c)", "relative_intensity": 5, "raman_active": true, "kinetic_energy": "H 95%"}, {"frequency_cm-1": 1138, "symmetry": "A1", "relative_intensity": null, "raman_active": true, "kinetic_energy": "H 89%"}, {"frequency_cm-1": 1139, "symmetry": "B1", "relative_intensity": null, "raman_active": true, "kinetic_energy": "H 92%"}, {"frequency_cm-1": 1150, "symmetry": "E (⊥ c)", "relative_intensity": 0, "raman_active": true, "kinetic_energy": "H 44%, O 37%, P 18%"}, {"frequency_cm-1": 1154, "symmetry": "B2", "relative_intensity": null, "raman_active": true, "kinetic_energy": "O 45%, H 34%, P 21%"}, {"frequency_cm-1": 1160, "symmetry": "B2", "relative_intensity": null, "raman_active": true, "kinetic_energy": "O 55%, P 31%"}, {"frequency_cm-1": 1160, "symmetry": "A2 (∥ c)", "relative_intensity": 6, "raman_active": false, "kinetic_energy": "O 55%, P 30%"}, {"frequency_cm-1": 1161, "symmetry": "E (⊥ c)", "relative_intensity": 100, "raman_active": true, "kinetic_energy": "O 59%, P 34%"}, {"frequency_cm-1": 1162, "symmetry": "A1", "relative_intensity": null, "raman_active": true, "kinetic_energy": "O 59%, P 36%"}, {"frequency_cm-1": 1172, "symmetry": "B1", "relative_intensity": null, "raman_active": true, "kinetic_energy": "O 63%, P 36%"}, {"frequency_cm-1": 1173, "symmetry": "E (⊥ c)", "relative_intensity": 48, "raman_active": true, "kinetic_energy": "O 64%, P 34%"}, {"frequency_cm-1": 2447, "symmetry": "B1", "relative_intensity": null, "raman_active": true, "kinetic_energy": "H 97%", "motion": "stretches P–H"}, {"frequency_cm-1": 2448, "symmetry": "E (⊥ c)", "relative_intensity": 22, "raman_active": true, "kinetic_energy": "H 97%", "motion": "stretches P–H"}, {"frequency_cm-1": 2449, "symmetry": "A1", "relative_intensity": null, "raman_active": true, "kinetic_energy": "H 97%", "motion": "stretches P–H"}, {"frequency_cm-1": 2451, "symmetry": "A2 (∥ c)", "relative_intensity": 0, "raman_active": false, "kinetic_energy": "H 97%", "motion": "stretches P–H"}, {"frequency_cm-1": 2453, "symmetry": "E (⊥ c)", "relative_intensity": 0, "raman_active": true, "kinetic_energy": "H 97%", "motion": "stretches P–H"}, {"frequency_cm-1": 2453, "symmetry": "B2", "relative_intensity": null, "raman_active": true, "kinetic_energy": "H 97%", "motion": "stretches P–H"}, {"frequency_cm-1": 2477, "symmetry": "A1", "relative_intensity": null, "raman_active": true, "kinetic_energy": "H 97%", "motion": "stretches P–H"}, {"frequency_cm-1": 2478, "symmetry": "E (⊥ c)", "relative_intensity": 2, "raman_active": true, "kinetic_energy": "H 97%", "motion": "stretches P–H"}, {"frequency_cm-1": 2478, "symmetry": "B1", "relative_intensity": null, "raman_active": true, "kinetic_energy": "H 97%", "motion": "stretches P–H"}, {"frequency_cm-1": 2478, "symmetry": "A2 (∥ c)", "relative_intensity": 15, "raman_active": false, "kinetic_energy": "H 96%", "motion": "stretches P–H"}, {"frequency_cm-1": 2483, "symmetry": "B2", "relative_intensity": null, "raman_active": true, "kinetic_energy": "H 96%", "motion": "stretches P–H"}, {"frequency_cm-1": 2483, "symmetry": "E (⊥ c)", "relative_intensity": 1, "raman_active": true, "kinetic_energy": "H 96%", "motion": "stretches P–H"}]}, "structure": {"cell": {"a": 4.998, "c": 19.024}, "sites": [["Be", "4a", 0.01, 0.01, 0], ["H", "8b", 0.0075, 0.1623, 0.1851], ["H", "8b", 0.018, 0.4378, 0.3543], ["P", "8b", 0.0036, 0.4411, 0.1752], ["O", "8b", 0.0565, 0.2197, 0.9362], ["O", "8b", 0.0617, 0.7113, 0.9715]], "relaxed_in": "r²SCAN+rVV10", "starting_structure": "a measured one from the Crystallography Open Database"}, "ground_state": {"method": "r²SCAN+rVV10", "program": "dft", "energy_above_hull_meV_per_atom": 32, "magnetic_order": "none"}, "notes_on_the_results": {"notes": ["The Born charges, as means over directions and each element's atoms, are 2.09 for Be, −0.20 for H, 2.43 for P and −1.54 for O. A line's dipole needn't follow from the mean Born charges, since their principal values run from 1.66 to 3.29 for P and from −2.64 to −0.91 for O.", "The lowest vibration at Γ, at 34 cm⁻¹, is too near zero to tell whether the crystal would distort.", "The remaining notes are on the crystal's structure and ground state.", "Its volume ends 6% smaller than in the measured structure from which it began. The calculation leaves out thermal and zero-point expansion."]}, "run_times": {"this_property": ["r²SCAN+rVV10 finite-difference Γ-point phonons with their ground state (44 atoms, 32 k-points): 3.8 min on 16 vCPUs (AMD EPYC).", "r²SCAN DFPT permittivity and Born charges with their ground state (44 atoms, 32 k-points, further k-points of its own for the field's response): 13 s on 16 vCPUs (AMD EPYC).", "Together these used 64 vCPU-minutes."]}}